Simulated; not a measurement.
{"formula": "Cu2AgAl", "space_group": "Pmmn", "property": "relaxed structure and formation energy", "method": {"name": "r²SCAN", "program": "dft", "known_error": "On alloys and other crystals with few anions or none in our tests, it missed measured formation enthalpies by 0.05 eV per atom and volumes by 1.5% on average. Its competing phases and elements may have used any of our builds. Put on one zero, their energies agreed within 0.13 meV per atom in nine of ten, but about one magnetic run in fifty ended in another state."}, "notes": ["A learned potential took the relaxation's first steps, and DFT finished it. No distortion of lower symmetry was looked for, except any that an order of spins or orbitals brings, so the crystal may be unstable against one.", "The hull is built from a list of measured and predicted phases of these elements, in the same method. Most of those were relaxed by a learned potential and then loosely by DFT, which in a few left the potential's cell as it was.", "In our tests the cohesive energies of 22 transition metals missed by 0.4 eV per atom on average, and a compound carries its elements' errors in proportion.", "The states at the Fermi level are averaged over about 0.1 eV.", "The formation energy is relative to fcc Cu, fcc Ag and fcc Al.", "Our list of phases has no other structure of this formula, so none was compared."], "values": {"formation_energy_eV_per_atom": -0.079, "energy_above_hull_meV_per_atom": 96, "cohesive_energy_eV_per_atom": 3.64, "band_gap_eV": 0.0, "states_at_fermi_level_per_eV_per_atom": 0.31, "unenhanced_sommerfeld_coefficient_mJ_per_K2_per_mol_of_atoms": 0.73, "density_g_per_cm3": 8.0, "volume_Å3_per_atom": 13.6, "magnetic_order": "none", "dimensions_of_bonding": 3, "is_polar": false, "nearest_neighbours_Å": {"Cu–Al": 2.57, "Cu–Ag": 2.69}, "neighbours": {"Cu": "4 Al (1 at 2.57, 2 at 2.63 and 1 at 2.86 Å), 4 Cu (2 at 2.61, 1 at 2.65 and 1 at 2.72 Å) and 4 Ag (1 at 2.69 and 3 at 2.70 Å) [anticuboctahedron]", "Ag": "8 Cu (2 at 2.69 and 6 at 2.70 Å) and 4 Al (2 at 2.69 and 2 at 2.70 Å) [anticuboctahedron]", "Al": "8 Cu (2 at 2.57, 4 at 2.63 and 2 at 2.86 Å) and 4 Ag (2 at 2.69 and 2 at 2.70 Å) [anticuboctahedron]"}, "shortest_distances_of_other_pairs_Å": {"Ag–Ag": 3.74, "Al–Al": 3.88}, "lowest_mixture_of_other_formulas": [{"formula": "Cu9Al4", "space_group": "P-43m", "share_of_atoms": 0.722, "formation_energy_eV_per_atom": -0.23, "structure_is_from": "the Materials Project"}, {"formula": "Ag4Al", "space_group": "P2_13", "share_of_atoms": 0.139, "formation_energy_eV_per_atom": -0.062, "structure_is_by_analogy": true}, {"formula": "Ag", "share_of_atoms": 0.139}], "energy_above_that_mixture_meV_per_atom": 96}, "structure": {"origin_choice": 2, "cell": {"a": 4.307, "b": 5.375, "c": 4.7}, "sites": [["Cu", "4e", 0.25, 0.0035, 0.1561], ["Ag", "2a", 0.25, 0.25, 0.6544], ["Al", "2b", 0.25, 0.75, 0.6912]], "relaxed_in": "r²SCAN", "before_relaxation": {"source": "a calculated one from the Open Quantum Materials Database", "space_group": "Pmmn", "origin_choice": 2, "cell": {"a": 4.357, "b": 5.428, "c": 4.737}, "sites": [["Cu", "4e", 0.25, 0.0039, 0.1549], ["Ag", "2a", 0.25, 0.25, 0.6527], ["Al", "2b", 0.25, 0.75, 0.6924]]}}, "notes_on_the_results": {"notes": ["No lower state came from starting with parallel spins."]}, "run_times": {"relaxation_and_ground_state": ["The learned potential PET-MAD, first guess at the structure, which DFT may not use (8 atoms): 9 s on 4 vCPUs (AMD EPYC).", "r²SCAN single point, 5 runs (8 atoms): from 11 s (300 k-points, light settings) to 28 s (784 k-points) on 4 vCPUs (Intel Xeon), summing to 85 s.", "r²SCAN relaxation, 2 runs (8 atoms): 14 s (360 k-points, 6 steps) and 18 s (784 k-points, 5 steps) on 16 vCPUs (Intel Xeon).", "r²SCAN single point with band energies (8 atoms, 420 k-points, bands at 342 k-points): 15 s on 16 vCPUs (Intel Xeon).", "Together these used 19 vCPU-minutes."]}}